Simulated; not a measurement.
{"formula": "C8H18N2NiS2", "space_group": "Pc", "property": "effective masses", "method": {"name": "r²SCAN+rVV10 without spin–orbit coupling or phonons, as the bare bands' conductivity masses, averaged over each edge's carriers at 300 K", "program": "The DFT code and BoltzTraP2 26.3.1"}, "notes": ["A carrier's mass is the harmonic mean over directions.", "The distance to the next band is the least at one k-point, among the states within 0.1 eV of the edge.", "A density-of-states mass gives the effective density of states at 300 K, and can lie under the conductivity mass where a band isn't parabolic.", "Values are capped at 50 mₑ. A heavier mass is only rough, and the interpolation's noise can make it far too light.", "Coordinates of k are in the reciprocal axes of the conventional cell."], "caution": "Some of these results are doubtful; see the notes after them.", "structure": {"cell": {"a": 8.555, "b": 9.106, "c": 7.562, "beta": 113.86}, "sites": [["N", "2a", 0, 0.2301, 0], ["N", "2a", 0.3355, 0.2296, 0.2364], ["H", "2a", 0.0114, -0.0029, 0.0222], ["H", "2a", 0.055, 0.3618, 0.2455], ["H", "2a", 0.2066, 0.0506, 0.2919], ["H", "2a", 0.2645, 0.1883, 0.4724], ["H", "2a", 0.2913, 0.4505, 0.2937], ["H", "2a", 0.4262, 0.0206, 0.2153], ["H", "2a", 0.4658, 0.3634, 0.4819], ["H", "2a", 0.4821, 0.4222, 0.2637], ["H", "2a", 0.5554, 0.1168, 0.427], ["H", "2a", 0.6659, 0.0933, 0.1527], ["H", "2a", 0.6737, 0.2714, 0.247], ["H", "2a", 0.7556, 0.3317, 0.9056], ["H", "2a", 0.7652, 0.2469, 0.6044], ["H", "2a", 0.7891, 0.4383, 0.6045], ["H", "2a", 0.8019, 0.074, 0.941], ["H", "2a", 0.9119, 0.0672, 0.7846], ["H", "2a", 0.9354, 0.4504, 0.9503], ["H", "2a", 0.9462, 0.1982, 0.2501], ["Ni", "2a", 0.2089, 0.2541, 0.9608], ["C", "2a", 0.0456, 0.2447, 0.211], ["C", "2a", 0.2157, 0.1694, 0.3161], ["C", "2a", 0.398, 0.3753, 0.3247], ["C", "2a", 0.4801, 0.1282, 0.2702], ["C", "2a", 0.5871, 0.1833, 0.1664], ["C", "2a", 0.85, 0.3374, 0.6788], ["C", "2a", 0.8767, 0.3455, 0.8884], ["C", "2a", 0.9271, 0.0829, 0.9332], ["S", "2a", 0.058, 0.3137, 0.6648], ["S", "2a", 0.4458, 0.2486, 0.9241]], "relaxed_in": "r²SCAN+rVV10", "starting_structure": "a measured one from the Crystallography Open Database"}, "values": {"electron_mass_mₑ": 7.8, "electron_masses_by_direction_mₑ": {"along c": 3.4, "normal to the bc plane": 11, "along b": "over 50"}, "electron_density_of_states_mass_mₑ": 11, "effective_density_of_conduction_states_at_300_K_per_cm3": 9e+20, "conduction_bottom_at": "near k = (0.32, 0.5, −0.11)", "distance_to_the_next_conduction_band_eV": 0.0, "hole_mass_mₑ": 31, "hole_masses_by_direction_mₑ": {"at 12° from the normal to the bc plane": 15, "at 12° from c": "over 50", "along b": "over 50"}, "hole_density_of_states_mass_mₑ": 21, "effective_density_of_valence_states_at_300_K_per_cm3": 2.4e+21, "valence_top_at": "zone-boundary point k = (0.5, 0.5, 0)", "distance_to_the_next_valence_band_eV": 0.0}, "ground_state": {"method": "r²SCAN+rVV10", "program": "dft", "energy_above_hull_meV_per_atom": 135, "magnetic_order": "none"}, "notes_on_the_results": {"notes": ["Electrons, whose edge lies at a point near k = (0.32, 0.5, −0.11): 3.43 mₑ along c, 10.9 normal to the bc plane and 290 along b, with a harmonic mean of 7.76. Their density-of-states mass, with all bands and valleys, is 10.8 mₑ. At the edge's own wavevector, the next band lies 0.10 eV higher. Among the states within 0.1 eV of the edge, that vertical distance falls to zero.", "Holes, whose edge lies at the zone-boundary point k = (0.5, 0.5, 0): 15.2 mₑ at 12° from the normal to the bc plane, 51 at 12° from c and 97 along b, with a harmonic mean of 31.4. Their density-of-states mass, with all bands and valleys, is 20.7 mₑ. At the edge's own wavevector, the next band lies 0.08 eV lower. Among the states within 0.1 eV of the edge, that vertical distance falls to zero.", "HSE06 puts the conduction bottom at zone-boundary point k = (0, 0.5, 0), so the electrons' masses may differ from these.", "HSE06 puts the valence top at zone-boundary point k = (0.5, 0, −0.5), so the holes' masses may differ from these.", "The gap of these bands, 1.80 eV, is well under HSE06's with spin–orbit coupling, 3.53, so their edges may be other states than the real ones, or have other shapes.", "The remaining notes are on the crystal's structure and ground state.", "Its volume ends 7% smaller than in the measured structure from which it began. The calculation leaves out thermal and zero-point expansion.", "In our tests on crystals of molecules, so narrow a gap in r²SCAN+rVV10 was typically 40 to 50% narrower than HSE06's."], "on_the_method": {"known_error": "We have no test on crystals of molecules or on bands as narrow as its electrons' and holes', whose masses depend strongly on the functional, and whose real carriers often hop as small polarons."}}, "run_times": {"this_property": ["r²SCAN+rVV10 single point with band energies, 5 runs (62 atoms, 20 k-points): from 10 s (bands at 2 k-points) to 1.7 min (bands at 320 k-points) on 16 vCPUs (AMD EPYC), summing to 4.5 min.", "BoltzTraP2, band interpolation and Boltzmann transport (62 atoms, 8 bands, 266 irreducible k-points): 3 s on 4 vCPUs (AMD EPYC).", "Together these used 73 vCPU-minutes."]}}